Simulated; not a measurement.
{"formula": "CoCu2Al7", "space_group": "P4/mnc", "property": "relaxed structure and formation energy", "method": {"name": "r²SCAN", "program": "dft", "known_error": "On alloys and other crystals with few anions or none in our tests, it missed measured formation enthalpies by 0.05 eV per atom and volumes by 1.5% on average. Its competing phases and elements may have used one too. Put on one zero, their energies agreed within 0.13 meV per atom in nine of ten, but about one magnetic run in fifty ended in another state."}, "notes": ["A learned potential took the relaxation's first steps, and DFT finished it. No distortion of lower symmetry was looked for, except any that an order of spins or orbitals brings, so the crystal may be unstable against one.", "The hull is built from a list of measured and predicted phases of these elements, in the same method. Most of those were relaxed by a learned potential and then loosely by DFT, which in a few left the potential's cell as it was.", "In our tests the cohesive energies of 22 transition metals missed by 0.4 eV per atom on average, and a compound carries its elements' errors in proportion.", "The states at the Fermi level are averaged over about 0.1 eV.", "A label such as Al1 counts that element's sites, in the structure's order.", "The formation energy is relative to ferromagnetic fcc Co (lower in r²SCAN than its usual form), fcc Cu and fcc Al.", "Our list of phases has no other structure of this formula, so none was compared.", "r²SCAN puts the magnetic metals Cr, Fe and Co too low in energy beside many of their compounds, so one that has been made can seem unstable, most of all where that element is among its competing phases. In our tests, the formation energies of CoSb, Co₂P, Zr₂Co, HfCo₂, FeGe, FeSi and Cr₃Si lay about 0.1 to 0.2 eV per atom above measured ones, but those of Pt's alloys with Cr or Fe (CrPt₃, FePt, FePt₃ and Fe₃Pt) lay about as far below."], "values": {"formation_energy_eV_per_atom": -0.263, "energy_above_hull_meV_per_atom": 10, "cohesive_energy_eV_per_atom": 4.03, "band_gap_eV": 0.0, "states_at_fermi_level_per_eV_per_atom": 0.26, "unenhanced_sommerfeld_coefficient_mJ_per_K2_per_mol_of_atoms": 0.6, "density_g_per_cm3": 4.36, "volume_Å3_per_atom": 14.28, "magnetic_order": "none", "dimensions_of_bonding": 3, "is_polar": false, "nearest_neighbours_Å": {"Co–Al": 2.43, "Cu–Al": 2.51}, "neighbours": {"Co": "9 Al (1 at 2.43, 4 at 2.44 and 4 at 2.47 Å)", "Cu": "8 Al at 2.51 to 2.63 Å and 2 Cu at 2.53 Å", "Al1": "1 Co at 2.43 Å, 4 Cu at 2.63 Å and 8 Al (4 at 2.92 and 4 at 2.93 Å)", "Al2": "2 Co at 2.47 Å and 9 Al at 2.68 to 3.17 Å", "Al3": "1 Co at 2.44 Å, 3 Cu (1 at 2.51, 1 at 2.52 and 1 at 2.55 Å) and 8 Al at 2.68 to 3.17 Å"}, "lowest_mixture_of_other_formulas": [{"formula": "CuAl2", "space_group": "Fm-3m", "share_of_atoms": 0.6, "formation_energy_eV_per_atom": -0.211, "structure_is_from": "the Materials Project"}, {"formula": "CoAl3", "space_group": "P6_3/mmc", "share_of_atoms": 0.4, "formation_energy_eV_per_atom": -0.366, "structure_is_by_analogy": true}], "energy_above_that_mixture_meV_per_atom": 10}, "structure": {"cell": {"a": 6.254, "c": 14.605}, "sites": [["Co", "4e", 0, 0, 0.2018], ["Cu", "8h", 0.2282, 0.409, 0], ["Al", "4e", 0, 0, 0.3683], ["Al", "8g", 0.3442, 0.8442, 0.25], ["Al", "16i", 0.0867, 0.7042, 0.0999]], "relaxed_in": "r²SCAN", "before_relaxation": {"source": "a calculated one from the Materials Project", "space_group": "P4/mnc", "cell": {"a": 6.248, "c": 14.599}, "sites": [["Co", "4e", 0, 0, 0.2014], ["Cu", "8h", 0.2273, 0.4099, 0], ["Al", "4e", 0, 0, 0.3683], ["Al", "8g", 0.3437, 0.8437, 0.25], ["Al", "16i", 0.0871, 0.704, 0.1]]}}, "notes_on_the_results": {"notes": ["The relaxed crystal is itself among the listed phases, one from the Materials Project, and the Materials Project or the COD lists a sample in its space group.", "No lower state came from starting with parallel or opposed spins."]}, "run_times": {"relaxation_and_ground_state": ["The learned potential PET-OMat, first guess at the structure, which DFT may not use (40 atoms): 17 s on 4 vCPUs (AMD EPYC).", "r²SCAN single point (40 atoms, 16 k-points, spin-polarised): 44 s on 4 vCPUs (AMD EPYC).", "r²SCAN single point, 10 runs: from 17 s (40 atoms, 64 k-points, light settings) to 79 s (80 atoms, 32 k-points, spin-polarised, light settings) on 16 vCPUs (AMD EPYC), summing to 5.6 min.", "r²SCAN relaxation, 2 runs (40 atoms): 25 s (72 k-points, 6 steps) and 30 s (192 k-points, 4 steps) on 16 vCPUs (AMD EPYC).", "r²SCAN single point with band energies (40 atoms, 100 k-points, bands at 63 k-points): 38 s on 16 vCPUs (AMD EPYC).", "Together these used 2.0 vCPU-hours."]}}